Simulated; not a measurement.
{"formula": "BaSrCu4Si2", "space_group": "P-6m2", "property": "band gap", "method": {"name": "HSE06, without phonons or spin–orbit coupling", "program": "dft", "known_error": "In our tests HSE06 closed several narrow gaps, of up to 0.3 eV, and an optical one of 0.75 eV. A zero can also be false where the real crystal has a lower symmetry."}, "structure": {"cell": {"a": 4.145, "c": 10.962}, "sites": [["Ba", "1a", 0, 0, 0], ["Sr", "1d", "1/3", "2/3", 0.5], ["Cu", "2g", 0, 0, 0.29], ["Cu", "2h", "1/3", "2/3", 0.2274], ["Si", "2i", "2/3", "1/3", 0.2586]], "relaxed_in": "r²SCAN", "starting_structure": "a calculated one from the Open Quantum Materials Database"}, "values": {"band_gap_eV": 0.0}, "ground_state": {"method": "r²SCAN", "program": "dft", "energy_above_hull_meV_per_atom": 6, "band_gap_eV": 0.0, "magnetic_order": "none"}, "run_times": {"this_property": ["HSE06 single point with band energies (8 atoms, 147 k-points, bands at 6 k-points): 1.9 min on 16 vCPUs (AMD EPYC)."]}}